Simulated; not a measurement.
{"formula": "KCaBiCl6", "space_group": "P-31c", "property": "electric field gradients and quadrupole couplings", "method": {"name": "r²SCAN+rVV10", "program": "dft", "known_error": "In our tests on 74 crystals, 83 quadrupole couplings of various elements lay typically 10% from the measured ones, and within 25% four times in five, though small ones can be far off."}, "notes": ["The gradients are for atoms at rest. Vzz is the tensor's principal value of largest size. A coupling is the size of eQVzz/h, for the isotope's tabulated quadrupole moment Q (Stone, IAEA, INDC(NDS)-0833, 2021, and for Bi arXiv:2503.19488). The gradients are calculated with harder PAW data than usual, which can change the gradients at elements other than Bi by about a tenth.", "Spin–orbit coupling is left out, which can move the gradients at and beside Bi. In our tests it moved some heavy elements' by next to nothing, and Bi's in Bi₂Se₃ by over half.", "The remaining notes are on the crystal's structure and ground state.", "Without spin–orbit coupling, the gap in r²SCAN+rVV10 of a compound of Pb, Bi or Po can be far wider than the real one, as it is in PbTe and Bi₂Te₃.", "With spin–orbit coupling a gap in r²SCAN+rVV10 is usually too narrow, so it needn't be nearer the real one than the gap without."], "structure": {"cell": {"a": 7.09, "c": 12.901}, "sites": [["K", "2b", 0, 0, 0], ["Ca", "2c", "1/3", "2/3", 0.25], ["Bi", "2d", "2/3", "1/3", 0.25], ["Cl", "12i", 0.0012, 0.3663, 0.6316]], "relaxed_in": "r²SCAN+rVV10", "starting_structure": "a calculated one from the Alexandria database"}, "values": {"sites": {"K": {"Vzz_1e21_V_per_m2": 0.17, "asymmetry": 0.0, "isotope": "39K", "quadrupole_coupling_size_MHz": 0.248, "highest_NQR_line_MHz": 0.124}, "Ca": {"Vzz_1e21_V_per_m2": 0.45, "asymmetry": 0.0, "isotope": "43Ca", "quadrupole_coupling_size_MHz": 0.447, "highest_NQR_line_MHz": 0.096}, "Bi": {"Vzz_1e21_V_per_m2": 2.16, "asymmetry": 0.0, "Vzz_axis": "along c", "isotope": "209Bi", "quadrupole_coupling_size_MHz": 22.0, "highest_NQR_line_MHz": 3.67}, "Cl": {"Vzz_1e21_V_per_m2": 8.3, "asymmetry": 0.5, "isotope": "35Cl", "quadrupole_coupling_size_MHz": 16.4, "highest_NQR_line_MHz": 8.53}}}, "ground_state": {"method": "r²SCAN+rVV10", "program": "dft", "energy_above_hull_meV_per_atom": 21, "magnetic_order": "none"}, "notes_on_the_results": {"notes": ["By Löwdin's projections, Bi's p orbital along the axis of Vzz holds 0.59 electrons, and the two across it 0.60 each on average. These counts move charge from anions to cations, so they compare only between sites with like neighbours, and to about 0.03 electron. In our tests an imbalance of under 0.2 electron followed the gradient poorly."]}, "run_times": {"this_property": ["r²SCAN+rVV10 single point with electric field gradients (18 atoms, 75 k-points, 800 eV cutoff): 42 s on 4 vCPUs (AMD EPYC).", "r²SCAN+rVV10 single point (18 atoms, 75 k-points): 19 s on 4 vCPUs (AMD EPYC).", "Together these used 4.1 vCPU-minutes."]}}